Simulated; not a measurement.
{"formula": "Bi2SbTe", "space_group": "R-3m", "property": "electron–phonon coupling and superconductivity", "method": {"name": "Harmonic phonons and their coupling to the electrons by linear response in PBEsol, with spin–orbit coupling, and then the isotropic Eliashberg equations, with an assumed μ* of 0.13, the conventional value (arXiv:cond-mat/9604124), which we take at the phonons' root mean square energy", "program": "dft", "known_error": "In our tests on 11 heavy superconductors it gave 0.4 to 3.4 times the measured transition temperatures, and typically 0.8 times."}, "notes": ["The mesh of phonons stands for a supercell 13 Å wide. The electrons' smearing of 0.4 eV, with which the phonons were calculated, can hide a weak charge-density wave. For the sums over the Fermi surface, the phonons and their coupling were interpolated onto a much denser mesh.", "Our own script gets the gap at 0 K, which is Δ and not 2Δ, from the isotropic transition by Mitrović's fit, the coherence length from that gap, and the penetration depth from λ and the plasma energy, as means over directions for a crystal without defects.", "It's in PBEsol since we don't run r²SCAN's linear response with spin–orbit coupling."], "caution": "Some of these results are doubtful; see the notes after them.", "values": {"electron_phonon_coupling_lambda": 0.74, "lambda_by_the_element_that_moves": {"Bi": 0.39, "Sb": 0.14, "Te": 0.2}, "three_lowest_branches_share_of_lambda_percent": 32, "most_strongly_coupled_share_of_the_zone_that_gives_half_of_lambda_percent": 46, "superconducting_temperature_K": 2.5, "superconducting_temperature_at_other_mu_star_K": {"0.10": 3.3, "0.16": 1.8}, "superconducting_temperature_anisotropic_K": 2.6, "superconducting_temperature_by_mcmillans_formula_K": 2.7, "superconducting_temperature_by_allen_and_dynes_formula_K": 2.8, "superconducting_gap_meV": 0.39, "gap_spread_percent": 41, "london_penetration_depth_nm": 38, "coherence_length_nm": 340, "sommerfeld_coefficient_with_phonon_enhancement_mJ_per_K2_per_mol_of_formula_units": 8.0, "states_of_both_spins_at_fermi_level_per_eV_per_atom": 0.49, "plasma_energy_eV": 6.9, "root_mean_square_fermi_speed_1e6_m_per_s": 1.1, "coupling_weighted_logarithmic_mean_phonon_energy_meV": 7.4, "coupling_weighted_root_mean_square_phonon_energy_meV": 8.7, "lambda_times_mean_square_phonon_energy_meV2": 57, "phonon_energy_below_which_half_of_lambda_lies_meV": 8.7, "highest_phonon_energy_meV": 14}, "structure": {"cell": {"a": 4.467, "c": 22.453}, "sites": [["Bi", "6c", 0, 0, 0.2535], ["Sb", "3a", 0, 0, 0], ["Te", "3b", 0, 0, 0.5]], "relaxed_in": "r²SCAN+rVV10", "starting_structure": "a calculated one from the Alexandria database"}, "ground_state": {"method": "r²SCAN+rVV10", "program": "dft", "energy_above_hull_meV_per_atom": 84, "magnetic_order": "none"}, "notes_on_the_results": {"notes": ["The values aren't for the structure given, but for the one to which it relaxes again in PBEsol without dispersion forces or spin–orbit coupling, where its volume is 1.4% smaller.", "The anisotropic transition temperature is from equations that let the gap vary over the Fermi surface, and follow the density of states away from the Fermi level. At a quarter of that temperature, the middle 90% of the states at the Fermi level have gaps of 0.31 to 0.47 meV, a spread of 41% of their mean.", "With an eighth of the points on the mesh for the Fermi surface, λ comes out within 1%, and the transition within 0.1 K. The full mesh's density of states is within 3% of the converged one. The phonons' own mesh wasn't refined. At q = (0, 0, 1.5) and q = (0.5, 0, 0.5) in the reciprocal axes of the cell that is given, where a distortion would double the primitive cell, the phonons are merely interpolated, so an instability there could be missed."]}, "run_times": {"this_property": ["PBEsol single point (4 atoms, 75 k-points): 6 s on 4 vCPUs (Intel Xeon).", "PBEsol relaxation (4 atoms, 338 k-points, 3 steps): 13 s on 4 vCPUs (Intel Xeon).", "PBEsol relaxation (4 atoms, 1,728 k-points, 5 steps): 23 s on 16 vCPUs (Intel Xeon).", "PBEsol+SOC DFPT electron–phonon coupling with its ground state, Boltzmann resistivity and Eliashberg equations (4 atoms, 432 k-points, 16-point q-mesh, 8,192-point fine k- and q-mesh): 14 min on 60 vCPUs (Intel Xeon).", "Together these used 14 vCPU-hours."]}}